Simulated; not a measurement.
{"reaction": "Ni(CO)3(NCMe) → Ni(CO)2(NCMe) + CO", "what": "Loss of CO from (acetonitrile)tricarbonylnickel as a neutral molecule, in the gas", "ligands": {"CO": "carbonyl", "NCMe": "acetonitrile"}, "about": "Each species is calculated as one uncharged molecule in vacuum, in its lowest form found, whatever its form in a real solid, liquid or vapour. Molecules are chosen to fill series, and some have never been made.", "series": ["Loss of CO from Ni(CO)3Z (Z neutral) as a neutral molecule, in the gas"], "method": {"program": "The DFT code, in Gaussian basis sets, with all electrons and scalar relativity (X2C).", "structures": "Shapes, conformers and spins were searched with the learned potential OrbMol-v2. The lowest few of each spin were then relaxed in PBE0-D3(BJ), which also gave the harmonic vibrations. That used x2c-TZVPPall on C and H, and the energies' basis on other atoms.", "energies": "Single points on those structures, each with a search for lower electronic states, in x2c-TZVPPall (quadruple zeta from K on) with added diffuse functions, and with no counterpoise correction. Open shells are unrestricted, and so is a singlet where that lowers it. Each species has the spin that is lowest in ωB97M-V, which is the main method. ωB97M(2) is a double hybrid.", "CCSD(T)": "On restricted Hartree–Fock orbitals, in x2c-TZVPPall, plus MP2's change on going to x2c-QZVPPall with added diffuse functions. Hf to Hg instead have cc-pwCVTZ-PP and cc-pwCVQZ-PP, with core potentials. The valence is correlated, with any shells just under it, and the rest is frozen. It isn't extrapolated to a complete basis.", "thermal_terms": "An ideal gas at 1 bar, of rigid rotors with PBE0-D3(BJ)'s unscaled harmonic vibrations. The entropy of modes under about 100 cm⁻¹ is damped by Grimme's formula. Only one conformer counts, so entropies and free energies of floppy molecules are rough. All the methods share these terms, and the spin–orbit shift.", "charges_and_bond_orders": "Intrinsic charges and spin populations come from the DFT code's own form of intrinsic atomic orbitals, and bond orders are Wiberg–Mayer indices in similar orbitals.", "spin_orbit_coupling": "Only degenerate radicals' first-order lowering is counted, from their PBE0 orbitals, or for a free atom from the DFT code's built-in PBE atom."}, "check_against_measurements": "On 25 measured binding enthalpies of neutral ligands (mostly CO on transition metals, and amines and ethers on group 13), ωB97M-V is off by a mean of 13 kJ/mol (12%), and misses the marks that were set beforehand. Its changes between like molecules are 52% off, and 23 of the 27 clear ones have the right sign. The other methods' mean errors are PBE0-D3(BJ) 14% (a miss), r²SCAN-D4 17% (a miss), ωB97M(2) 27% (a miss), CCSD(T) 9.9% on 18. CCSD(T)'s leaves out 2 cases with a free Cu atom or opposed spins, withheld by a rule made after this check showed that such values can be far off.", "check_of_the_search": "Of 139 random reactions that were searched again, with 2.5 times the effort and other random starts, 0 of 263 species and 2 of 32 saddles came out over 4 kJ/mol lower. The largest fall in a barrier was 41 kJ/mol (13%). The reaction enthalpies moved by a mean of 0.1 kJ/mol (0.04%). That leaves out 1 whose repeat hadn't ended.", "doubts": ["Some of these results are doubtful; see the notes after them."], "products_less_reactants": {"enthalpy_at_298_K_kJ_per_mol": {"ωB97M-V": 88.8, "PBE0-D3(BJ)": 103.0, "r²SCAN-D4": 126.3, "ωB97M(2)": 138.5, "CCSD(T)": 119.1}, "agreement": "The 5 values agree on its sign. They span 50 kJ/mol, or 56% of ωB97M-V's.", "its_parts_kJ_per_mol": {"ωB97M-V electronic energy": 94.8, "spin–orbit shift": 0.0, "PBE0-D3(BJ) zero-point energy": -8.3, "heating to 298 K": 2.2}, "PBE0-D3(BJ)_entropy_at_298_K_J_per_mol_K": 156, "ωB97M-V_Gibbs_energy_at_1_bar_kJ_per_mol": {"298 K": 42, "500 K": 10, "700 K": -23}, "D3(BJ)_dispersion's_part_of_PBE0's_value_kJ_per_mol": 7.5}, "the_broken_bond_in_PBE0-D3(BJ)": {"ligand": "CO", "distances_Å": {"Ni–C": 1.787}, "bond_order": 0.69, "relaxed_force_constant_N_per_m": 235, "ligand's_intrinsic_charge_e": -0.23, "ligand's_Bader_charge_e": -0.18, "electronic_energy_to_part_the_unrelaxed_fragments_kJ_per_mol": 172, "their_relaxation_afterwards_kJ_per_mol": {"the rest": -61, "the ligand": -1}}, "repeat_with_ωB97M-V's_structures": {"reaction": {"enthalpy_at_298_K_kJ_per_mol": {"ωB97M-V": 89.2, "PBE0-D3(BJ)": 103.1, "r²SCAN-D4": 126.1, "ωB97M(2)": 138.0}, "change_from_the_first_kJ_per_mol": {"ωB97M-V electronic energy": 0.1, "zero-point energy": 0.4}}}, "ceilings_on_the_rate": {"method": "A rough ceiling, as no path was searched: the equilibrium constant, times the rate at which the two products would rejoin if every collision of hard spheres 5 Å across did so, and at most kT/h. A barrier to rejoining, a change of spin or the need to line up makes the real rate lower, perhaps by powers of ten. It's the forward rate alone, in the high-pressure limit, so a small molecule at a reactor's pressure can be far slower, and a surface far faster. The rates aren't checked against measurements, and an error of 10 kJ/mol changes one 8-fold at 300 °C. The methods share their entropies, whose error can be tenfold too, and isn't in the spread.", "200 °C": {"log10_of_the_rate_per_s": {"ωB97M-V": 8.3, "PBE0-D3(BJ)": 6.8, "r²SCAN-D4": 4.2, "ωB97M(2)": 2.9, "CCSD(T)": 5.0}, "spread_across_methods_in_powers_of_ten": 5.5, "in_ωB97M-V": {"set_by": "the products' parting", "ΔH_kJ_per_mol": 87, "log10_of_the_prefactor_of_exp(−ΔH/RT)_per_s": 18.0}}, "300 °C": {"log10_of_the_rate_per_s": {"ωB97M-V": 10.1, "PBE0-D3(BJ)": 8.8, "r²SCAN-D4": 6.6, "ωB97M(2)": 5.5, "CCSD(T)": 7.3}, "spread_across_methods_in_powers_of_ten": 4.5, "in_ωB97M-V": {"set_by": "the products' parting", "ΔH_kJ_per_mol": 86, "log10_of_the_prefactor_of_exp(−ΔH/RT)_per_s": 17.9}}, "400 °C": {"log10_of_the_rate_per_s": {"ωB97M-V": 11.2, "PBE0-D3(BJ)": 10.1, "r²SCAN-D4": 8.3, "ωB97M(2)": 7.4, "CCSD(T)": 8.9}, "spread_across_methods_in_powers_of_ten": 3.9, "in_ωB97M-V": {"set_by": "the products' parting", "ΔH_kJ_per_mol": 85, "log10_of_the_prefactor_of_exp(−ΔH/RT)_per_s": 17.9}}}, "species": [{"species": "Ni(CO)3(NCMe)", "name": "(acetonitrile)tricarbonylnickel", "formula": "C5H3NNiO3", "spin": "singlet", "starts_relaxed": {"by the learned potential": 32, "by DFT, until clearly higher": 1}, "in_PBE0-D3(BJ)": {"bonds_to_the_centre": [{"ligand": "CO", "count": 3, "distances_Å": {"Ni–C": 1.787}, "bond_order": 0.69, "relaxed_force_constant_N_per_m": 235, "ligand's_intrinsic_charge_e": -0.23}, {"ligand": "NCMe", "count": 1, "distances_Å": {"Ni–N": 1.955}, "bond_order": 0.23, "relaxed_force_constant_N_per_m": 104, "ligand's_intrinsic_charge_e": 0.03}], "angles_degrees": {"C–Ni–C": [111], "C–Ni–N": [108]}, "centre's_charge_e": {"intrinsic": 0.66, "Bader": 0.54}, "dipole_moment_D": 6.87, "highest_filled_level_eV": -6.47, "orbital_gap_eV": 5.64, "zero_point_energy_kJ_per_mol": 186.3, "entropy_at_298_K_J_per_mol_K": 462, "strongest_harmonic_infrared_bands_[cm⁻¹,km/mol]": [[424, 13], [469, 99], [1461, 24], [2105, 2409], [2174, 283]], "atoms_Å": "Ni 0.000 0.000 0.000; C -1.656 0.651 0.169; O -2.679 1.135 0.283; C 0.972 0.327 1.464; O 1.583 0.605 2.382; C 0.801 0.649 -1.459; O 1.305 1.129 -2.360; C -0.322 -4.510 -0.478; C -0.218 -3.077 -0.326; N -0.136 -1.940 -0.205; H 0.194 -5.010 0.342; H -1.370 -4.810 -0.472; H 0.129 -4.819 -1.422"}}, {"species": "Ni(CO)2(NCMe)", "name": "(acetonitrile)dicarbonylnickel", "formula": "C4H3NNiO2", "spin": "singlet", "starts_relaxed": {"by the learned potential": 32, "by DFT, until clearly higher": 1}, "in_PBE0-D3(BJ)": {"bonds_to_the_centre": [{"ligand": "CO", "count": 2, "distances_Å": {"Ni–C": 1.752}, "bond_order": 0.83, "relaxed_force_constant_N_per_m": 279, "ligand's_intrinsic_charge_e": -0.24}, {"ligand": "NCMe", "count": 1, "distances_Å": {"Ni–N": 1.877}, "bond_order": 0.31, "relaxed_force_constant_N_per_m": 147, "ligand's_intrinsic_charge_e": 0.02}], "angles_degrees": {"C–Ni–C": [119], "C–Ni–N": [121]}, "centre's_charge_e": {"intrinsic": 0.47, "Bader": 0.49}, "dipole_moment_D": 7.34, "highest_filled_level_eV": -5.91, "orbital_gap_eV": 4.38, "zero_point_energy_kJ_per_mol": 164.7, "entropy_at_298_K_J_per_mol_K": 420, "strongest_harmonic_infrared_bands_[cm⁻¹,km/mol]": [[488, 33], [514, 60], [2074, 1559], [2138, 649], [2383, 37]], "atoms_Å": "Ni 0.000 0.000 0.000; C 0.881 -0.210 1.500; O 1.437 -0.238 2.497; C -0.638 1.583 -0.393; O -1.012 2.651 -0.554; C -0.630 -3.451 -2.771; C -0.424 -2.336 -1.876; N -0.260 -1.449 -1.165; H 0.208 -3.522 -3.465; H -0.698 -4.381 -2.206; H -1.548 -3.312 -3.343"}}, {"species": "CO", "name": "carbon monoxide", "formula": "CO", "smiles": "[C-]#[O+]", "spin": "singlet"}], "notes_on_the_results": {"doubts": ["ωB97M-V's reaction energy is 30 kJ/mol below CCSD(T)'s 125 (both electronic), so the main value is unsure."]}, "run_times": ["search over shapes, conformers and spins, with the learned potential OrbMol-v2, 3 runs (2 to 13 atoms): 11 to 60 s each on 4 vCPUs (AMD EPYC, Intel Xeon).", "PBE0-D3(BJ) relaxations and vibrations, in the DFT code (13 atoms): 281 s on 8 vCPUs (AMD EPYC).", "single points in four functionals, with PBE0's charges and bond orders, in the DFT code, 2 runs (13 atoms): 99 to 105 s each on 8 vCPUs (AMD EPYC).", "PBE0-D3(BJ) relaxations and vibrations, in the DFT code, 2 runs (2 to 11 atoms): 6 to 247 s each on 4 vCPUs (AMD EPYC).", "single points in four functionals, with PBE0's charges and bond orders, in the DFT code, 4 runs (2 to 11 atoms): 9 to 141 s each on 4 vCPUs (AMD EPYC, Intel Xeon).", "CCSD(T) in a triple-zeta basis, and MP2 in a quadruple-zeta one, in the DFT code, 2 runs (11 to 13 atoms): 199 to 466 s each on 16 vCPUs (AMD EPYC).", "CCSD(T) in a triple-zeta basis, and MP2 in a quadruple-zeta one, in the DFT code (2 atoms): 3 s on 4 vCPUs (AMD EPYC).", "PBE0-D3(BJ) single points of the two unrelaxed fragments, in the DFT code (11 atoms): 27 s on 4 vCPUs (AMD EPYC).", "ωB97M-V relaxation and vibrations, in the DFT code (13 atoms): 274 s on 16 vCPUs (Intel Xeon).", "ωB97M-V relaxation and vibrations, in the DFT code (11 atoms): 581 s on 8 vCPUs (AMD EPYC).", "ωB97M-V relaxation and vibrations, in the DFT code (2 atoms): 14 s on 4 vCPUs (AMD EPYC)."]}